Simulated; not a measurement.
{"formula": "SrYAuTe3", "space_group": "P2_1/m", "property": "lattice thermal conductivity", "of": {"temperature_K": 300}, "method": {"name": "the phonons' Boltzmann equation by relaxation times, with three-phonon and isotope scattering, and wave-like tunnelling between branches, on forces from r²SCAN+rVV10", "program": "The DFT code and phono3py 4.13, with our own scripts for the force constants", "known_error": "In our tests near 300 K, some in PBEsol, crystals that were too anharmonic for this method or had imaginary modes came out at 0.3 to 4 times the measured value."}, "notes": ["The crystal is taken as perfectly ordered, and any mixing of its elements on one kind of site, as in a solid solution, would usually lower the conductivity, and greatly if their masses differ widely.", "An element's sites are numbered in the order in which the structure lists them.", "The values leave out spin–orbit coupling.", "The remaining notes are on the crystal's structure and ground state.", "Without spin–orbit coupling, a narrow gap in r²SCAN+rVV10 of a compound of Sb, Te, Hg or Tl can be too wide as well as too narrow.", "With spin–orbit coupling a gap in r²SCAN+rVV10 is usually too narrow, so it needn't be nearer the real one than the gap without."], "caution": "Some of these results are doubtful; see the notes after them.", "values": {"conductivity_W_per_m_K": null}, "structure": {"cell": {"a": 8.578, "b": 4.353, "c": 10.217, "beta": 104.07}, "sites": [["Sr", "2e", 0.2099, 0.25, 0.2756], ["Y", "2e", 0.6832, 0.25, 0.1679], ["Au", "2e", 0.0859, 0.25, 0.5896], ["Te", "2e", 0.076, 0.25, 0.8595], ["Te", "2e", 0.5748, 0.25, 0.8529], ["Te", "2e", 0.7264, 0.25, 0.4704]], "relaxed_in": "r²SCAN+rVV10", "starting_structure": "a calculated one from the Alexandria database"}, "ground_state": {"method": "r²SCAN+rVV10", "program": "dft", "energy_above_hull_meV_per_atom": 13, "magnetic_order": "none"}, "notes_on_the_results": {"notes": ["The conductivity isn't settled, since the fitted force constants give imaginary phonons, among them one of 6i cm⁻¹ at Γ, moving the atoms mostly along b, with 71% of its kinetic energy on Au and 19% on Te (10% on Te1), which may be the fit's error or a real instability.", "With the imaginary modes simply left out, phono3py gives 0.34 W/(m K) at 300 K, as a mean over directions, with principal values from 0.26 to 0.47. That is by relaxation times and tunnelling, and without four-phonon scattering. It may be far off, and counts as no value. In our test in DFT, five real crystals with modes of up to 110i cm⁻¹ came out at 0.3 to 1.9 times their measured conductivities.", "In its harmonic spectrum, by frozen waves, a mode at Γ or on the zone's boundary is too soft, beside the calculation's noise, to be sure of its frequency or that it's real."]}, "run_times": {"this_property": ["Drawing of randomly displaced supercells: 1 s on 4 vCPUs (AMD EPYC).", "r²SCAN+rVV10 single point, 122 runs: from 9 s (36 atoms, 2×2×2 k-mesh) to 75 s (60 atoms, 2×2×2 k-mesh) on 16 vCPUs, summing to 52 min.", "r²SCAN DFPT permittivity and Born charges with their ground state (12 atoms, 100 k-points, further k-points of its own for the field's response): 3.1 min on 16 vCPUs (Intel Xeon).", "phono3py, harmonic phonons, after a fit of force constants to given forces (12 atoms, 735 q-points): 72 s on 16 vCPUs (Intel Xeon).", "phono3py, phonon Boltzmann transport by relaxation times with three-phonon scattering, after a fit of force constants to given forces (12 atoms, 735 q-points): 3.8 min on 16 vCPUs (Intel Xeon).", "Together these used 16 vCPU-hours."]}}